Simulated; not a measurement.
{"formula": "RhP2", "space_group": "P2_1/c", "property": "relaxed structure and formation energy", "method": {"name": "r²SCAN", "program": "dft", "known_error": "On compounds other than oxides and halides in our tests, it missed measured formation enthalpies by 0.06 eV per atom and volumes by 1.6% on average. Its competing phases and elements may have used any of our builds. Put on one zero, their energies agreed within 0.13 meV per atom in nine of ten, but about one magnetic run in fifty ended in another state."}, "notes": ["A learned potential took the relaxation's first steps, and DFT finished it. No distortion of lower symmetry was looked for, except any that an order of spins or orbitals brings, so the crystal may be unstable against one.", "The hull is built from a list of measured and predicted phases of these elements, in the same method. Most of those were relaxed by a learned potential and then loosely by DFT, which in a few left the potential's cell as it was.", "In our tests the cohesive energies of 22 transition metals missed by 0.4 eV per atom on average, and a compound carries its elements' errors in proportion.", "A label such as P1 counts that element's sites, in the structure's order.", "The formation energy is relative to fcc Rh and black P (measured enthalpies usually start from red P or else from white P, which lies higher).", "Our list of phases has no other structure of this formula, so none was compared."], "caution": "Some of these results are doubtful; see the notes after them.", "structure": {"cell": {"a": 5.766, "b": 5.81, "c": 5.858, "beta": 112.47}, "sites": [["Rh", "4e", 0.2278, 0.0016, 0.2105], ["P", "4e", 0.1656, 0.1226, 0.813], ["P", "4e", 0.3398, 0.6198, 0.1335]], "relaxed_in": "r²SCAN", "before_relaxation": {"source": "a calculated one from the Materials Project", "space_group": "P2_1/c", "cell": {"a": 5.761, "b": 5.803, "c": 5.854, "beta": 112.36}, "sites": [["Rh", "4e", 0.2279, 0.0017, 0.2102], ["P", "4e", 0.1657, 0.1221, 0.8127], ["P", "4e", 0.3398, 0.6196, 0.1332]]}}, "values": {"formation_energy_eV_per_atom": -0.741, "energy_above_hull_meV_per_atom": 0, "cohesive_energy_eV_per_atom": 4.81, "band_gap_eV": 0.45, "gap_is_direct": false, "least_direct_gap_eV": 0.84, "density_g_per_cm3": 6.04, "volume_Å3_per_atom": 15.11, "magnetic_order": "none", "dimensions_of_bonding": 3, "is_polar": false, "nearest_neighbours_Å": {"P–P": 2.22, "Rh–P": 2.32}, "neighbours": {"Rh": "6 P at 2.32 to 2.41 Å and 1 Rh at 2.83 Å [RhP₆ octahedron, angles 81 to 105°]", "P1": "1 P at 2.22 Å and 3 Rh (1 at 2.32 and 2 at 2.33 Å)", "P2": "1 P at 2.22 Å and 3 Rh (2 at 2.40 and 1 at 2.41 Å)"}, "lowest_mixture_of_other_formulas": [{"formula": "RhP3", "space_group": "Im-3", "share_of_atoms": 0.8, "formation_energy_eV_per_atom": -0.667, "structure_is_from": "the Materials Project"}, {"formula": "Rh2P", "space_group": "Fm-3m", "share_of_atoms": 0.2, "formation_energy_eV_per_atom": -0.844, "structure_is_from": "the Materials Project"}], "energy_above_that_mixture_meV_per_atom": -38}, "measured": ["Measured: density 6.12 g/cm³ (arsenopyrite, 298 K).", "Measured: density 6.119 g/cm³ (x-ray).", "Measured: optical gap 1.0 eV (powder, 298 K, approximate, diffuse reflectance)."], "notes_on_the_results": {"notes": ["With a gap as narrow as this crystal's, r²SCAN can put the wrong valley lowest, as it does in Ge.", "Through its 6 P, Rh shares edges with 2 Rh, and corners with 8 Rh (Rh–P–Rh 118 to 124°).", "The relaxed crystal is itself among the listed phases, one from the Materials Project, and the Materials Project or the COD lists a sample in its space group.", "No moments survive from a start with parallel spins.", "The band gap is indirect, from a point near k = (0.42, 0.48, −0.54) to Γ. The least direct gap lies at the zone-boundary point k = (0.5, 0, 0). Here k is in the reciprocal axes of the conventional cell.", "In r²SCAN, a gap as narrow as this crystal's is often half the real one, or less."]}, "run_times": {"relaxation_and_ground_state": ["r²SCAN single point, 3 runs (12 atoms): from 14 s (48 k-points, spin-polarised) to 29 s (256 k-points) on 4 vCPUs (Intel Xeon), summing to 61 s.", "r²SCAN relaxation (12 atoms, 5×5×5 k-mesh, 6 steps): 11 s on 4 vCPUs (AMD EPYC 9R45).", "r²SCAN single point with band energies, 3 runs (12 atoms, 128 k-points): from 8 s (bands at 15 k-points) to 20 s (bands at 41 k-points) on 4 vCPUs, summing to 44 s.", "r²SCAN single point with band energies, 3 runs (12 atoms, 128 k-points): from 4 s (bands at 10 k-points) to 9 s (bands at 19 k-points) on 16 vCPUs, summing to 18 s.", "Together these used 13 vCPU-minutes."]}}